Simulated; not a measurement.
{"formula": "SrPTe3", "space_group": "P2_1/c", "property": "self-trapping of a carrier as a small polaron", "of": {"carrier": "hole"}, "method": {"name": "r²SCAN+rVV10 supercell at one k-point, searched from several distortions in PBEsol, with the carrier's self-interaction avoided by taking its energy from an orbital of the distorted, neutral cell and its forces from a run with a twentieth of it", "program": "VASP 6.6.1, with our DFT code for the permittivities", "known_error": "In 34 cases in oxides and halides, of which only three were free holes, it agreed with measurement on whether a carrier traps itself."}, "notes": ["Only a few of the crystal's bonds and sites were distorted, so a trap elsewhere isn't ruled out.", "The values leave out spin–orbit coupling.", "The remaining notes are on the crystal's structure and ground state.", "The gap in r²SCAN+rVV10 is typically 20 to 30% too narrow, by our tests."], "values": {"trapping_energy_eV": 0.0}, "structure": {"cell": {"a": 7.653, "b": 8.181, "c": 12.729, "beta": 124.59}, "sites": [["Sr", "4e", 0.2223, 0.1022, 0.2546], ["P", "4e", 0.1124, 0.6027, 0.0591], ["Te", "4e", 0.1226, 0.1913, 0.9482], ["Te", "4e", 0.2696, 0.715, 0.9503], ["Te", "4e", 0.3774, 0.0102, 0.7705]], "relaxed_in": "r²SCAN+rVV10", "starting_structure": "a calculated one from the Alexandria database"}, "ground_state": {"method": "r²SCAN+rVV10", "program": "our DFT code", "energy_above_hull_meV_per_atom": 32, "magnetic_order": "none"}, "notes_on_the_results": {"notes": ["The supercell has 60 atoms, and its images lie 11.2 Å apart. In that cell, at one mean-value k-point, away from Γ, VASP relaxed five starting distortions with PBEsol, in which none bound the hole, and then the likeliest of them with r²SCAN+rVV10. In r²SCAN+rVV10, at that k-point, the undistorted cell's highest filled orbital is 93% on Te, counting only what lies within spheres about the atoms.", "No self-trapped hole was found. From the likeliest starting structure it spread too far to count as localised in both functionals, even when the forces that it exerts on the atoms were artificially increased. So the trapping energy is given as 0. A large polaron, wider than the cell, isn't ruled out.", "A starting distortion around a single atom was calculated for Te, and for no other element. A lower state may have been missed, since the starting structures covered not the site of P."]}, "run_times": {"this_property": ["Our DFT code, r²SCAN single point (20 atoms, 18 k-points): 14 s on 4 vCPUs (Intel Xeon).", "Our DFT code, r²SCAN single point (20 atoms, 60 k-points): 16 s on 16 vCPUs (AMD EPYC).", "Our DFT code, r²SCAN single point with band energies, 3 runs (20 atoms, 18 k-points): from 24 s (bands at 64 k-points) to 29 s (bands at 70 k-points) on 16 vCPUs (AMD EPYC), summing to 78 s.", "Our DFT code, r²SCAN single point with band energies (20 atoms, 18 k-points, bands at 8 k-points): 21 s on 4 vCPUs (Intel Xeon).", "Our DFT code, r²SCAN DFPT Γ-point phonons, permittivity and Born charges with their ground state (20 atoms, 24 k-points, further k-points of its own for the field's response): 1.8 min on 16 vCPUs (AMD EPYC)."]}}